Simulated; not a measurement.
{"formula": "NdRh3B", "space_group": "Pm-3m", "property": "magnetic ground state among collinear orders", "method": {"name": "r²SCAN", "program": "our DFT code", "known_error": "On metals with no moment on V to Ni or in an f shell in our tests, it told rightly whether a magnet has a net moment or is an antiferromagnet in 4 of 7, gave moments to 7 of 18 that have no magnetic order, and made weak magnets' moments several times too large. Its competing phases and elements may have used one too. Put on one zero, their energies agreed within 0.13 meV per atom in nine of ten, but about one magnetic run in fifty ended in another state."}, "notes": ["The moments are spins alone, and a site's is that within a sphere whose radius is about 0.4 of its atom's shortest bond.", "Nd is calculated as trivalent, with its 4f electrons held in the core, so their moment and levels are left out. Its PAW file is pslibrary's, regenerated with an added f projector that was set by agreement with VASP."], "caution": "Some of these results are doubtful; see the notes after them.", "structure": {"cell": {"a": 4.23}, "sites": [["Nd", "1a", 0, 0, 0], ["Rh", "3c", 0, 0.5, 0.5], ["B", "1b", 0.5, 0.5, 0.5]], "relaxed_in": "r²SCAN", "starting_structure": "a measured one from the Crystallography Open Database"}, "values": {"magnetic_order_without_4f_moments": "ferromagnetic", "kind_of_order_is_decided_in_this_method": false, "net_moment_without_4f_moments_μB_per_formula_unit": 0.62, "magnetisation_without_4f_moments_T": 0.095, "site_moments_without_4f_moments_μB": {"Rh": 0.22}, "spin_polarisation_at_fermi_level_percent_without_4f_moments": -16, "list_of_orders": [{"order": "parallel spins", "energy_meV_per_magnetic_atom": 0}, {"order": "no moments", "energy_meV_per_magnetic_atom": 2.9}]}, "ground_state": {"method": "r²SCAN", "program": "our DFT code", "energy_above_hull_meV_per_atom": 0}, "notes_on_the_results": {"notes": ["By their coarse meshes of k-points, the list's energies can be several meV off.", "The polarisation is averaged over about 0.1 eV, and is negative since it favours the minority spin.", "The magnetic order is undecided, since the lowest states are too close to rank with confidence. One of them has no moments, and the values are for another. DFT often gives a metal weak moments, outside its 4f shells, that the real one lacks, so this one's may not be real.", "This is the lowest state found from six collinear starts. The list's distances and energies, per Rh, are from rougher runs with fewer k-points, on the structure relaxed from parallel spins. With the full k-points, and relaxed only where that promised a gain, the best other state lies 3.0 meV per Rh higher."]}}